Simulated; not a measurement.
{"formula": "RbZnSbTe3", "space_group": "Cmcm", "property": "electric field gradients and quadrupole couplings", "method": {"name": "r²SCAN+rVV10", "program": "dft", "known_error": "In our tests on 74 crystals, 83 quadrupole couplings of various elements lay typically 10% from the measured ones, and within 25% four times in five, though small ones can be far off."}, "notes": ["The gradients are for atoms at rest. Vzz is the tensor's principal value of largest size. A coupling is the size of eQVzz/h, for the isotope's tabulated quadrupole moment Q (Stone, IAEA, INDC(NDS)-0833, 2021). A site's number counts its element's sites in the structure's order.", "Spin–orbit coupling is left out, which can move the gradients at and beside Sb and Te. In our tests it moved some heavy elements' by next to nothing, and Bi's in Bi₂Se₃ by over half."], "caution": "Some of these results are doubtful; see the notes after them.", "structure": {"cell": {"a": 4.389, "b": 15.747, "c": 11.586}, "sites": [["Rb", "4c", 0, 0.2571, 0.25], ["Zn", "4c", 0, 0.5473, 0.25], ["Sb", "4a", 0, 0, 0], ["Te", "4c", 0, 0.9444, 0.25], ["Te", "8f", 0, 0.3688, 0.5524]], "relaxed_in": "r²SCAN+rVV10", "starting_structure": "a calculated one, made by putting other elements into a structure from the Materials Project or the Crystallography Open Database and relaxing it with the learned potential PET-OMat"}, "values": {"sites": {"Rb": {"Vzz_1e21_V_per_m2": 1.2, "asymmetry": 0.07, "isotope": "87Rb", "quadrupole_coupling_size_MHz": 3.88, "highest_NQR_line_MHz": 1.94}, "Zn": {"Vzz_1e21_V_per_m2": -2.39, "asymmetry": 0.43, "isotope": "67Zn", "quadrupole_coupling_size_MHz": 7.05, "highest_NQR_line_MHz": 2.05}, "Sb": {"Vzz_1e21_V_per_m2": 3.18, "asymmetry": 0.07, "Vzz_axis": "at 25° to its shortest bond (to Te)", "isotope": "121Sb", "quadrupole_coupling_size_MHz": 41.7, "highest_NQR_line_MHz": 12.5}, "Te1": {"Vzz_1e21_V_per_m2": 30.8, "asymmetry": 0.4}, "Te2": {"Vzz_1e21_V_per_m2": -7.14, "asymmetry": 0.35}}}, "ground_state": {"method": "r²SCAN+rVV10", "program": "dft", "energy_above_hull_meV_per_atom": 0, "magnetic_order": "none"}, "notes_on_the_results": {"notes": ["Among the atoms of Sb, Vzz lies along 2 different directions.", "By Löwdin's projections, Sb's p orbital along the axis of Vzz holds 0.87 electrons, and the two across it 0.90 each on average. These counts move charge from anions to cations, so they compare only between sites with like neighbours, and to about 0.03 electron. In our tests an imbalance of under 0.2 electron followed the gradient poorly.", "At Rb, Zn, Te1 and Te2, a coarser mesh of k-points may change the gradient by up to a quarter, or by 0.04 × 10²¹ V/m² where it is small.", "The remaining notes are on the crystal's structure and ground state.", "The ground state's bands, in r²SCAN+rVV10, touch or overlap only slightly, and that functional can close a real gap."]}, "run_times": {"this_property": ["r²SCAN+rVV10 single point with electric field gradients, 2 runs (12 atoms): 18 s (480 k-points) and 24 s (288 k-points) on 16 vCPUs.", "r²SCAN+rVV10 single point (12 atoms, 288 k-points): 45 s on 16 vCPUs (Intel Xeon).", "Together these used 23 vCPU-minutes."]}}